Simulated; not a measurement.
{"formula": "Ag2CoScF7", "space_group": "Imma", "property": "orbital make-up of the electronic states", "method": {"name": "r²SCAN+U (U = 2.3 eV on Co), with Löwdin's projections of the states", "program": "our DFT code", "known_error": "In our tests on eleven compounds of Cr to Ni, VASP's U, which acts on other orbitals than our DFT code's, gave the d states 1 to 9 points more of the valence edge, in one made the lowest empty state another band's, and moved the d states' centre up by up to 0.4 eV and the anion's p down by up to 0.6 in the five where those were compared, while another choice of orbitals often changes a share by 10 to 60% of itself."}, "notes": ["Our DFT code projects the states on free atoms' orbitals, made orthogonal by Löwdin's method, and our own script averages over energy, so counts and shares are approximate.", "A shell's centre is the mean energy of the middle 80% of its filled states, over all its element's atoms, and its marks are the means around their 10% and 90% points. Its count includes its share of the bonds, so a formally empty shell has one too.", "What a shell has below the lowest energy that is counted, as in the 2s bands of N, O and F, is left out, so its count can be short.", "Energies are from the valence-band top, and states are counted down to −12 eV. A shell may have gaps between its marks, so its centre is a mean and needn't be a level. Weight in a distant band can pull a mark far out, and the centre too.", "The U lowers the filled states of the shell that it acts on and raises the empty ones, so these figures depend on its size.", "The shares of the highest filled and the lowest empty state are means over any states that are degenerate with them. Those within 0.3 eV can differ, since a flatter band nearby can outweigh that state.", "The d shell of Sc is wide enough to take in part of the neighbours' states, so its weight in the filled states can be too high.", "The remaining notes are on the crystal's structure and ground state.", "In our tests on five chlorides and bromides, the gap in r²SCAN with a U was up to 1.5 eV too narrow. We have tested no fluoride, whose gap may be several eV too narrow.", "r²SCAN+U can choose the wrong magnetic order, or give one to a crystal that really has none."], "caution": "Some of these results are doubtful; see the notes after them.", "values": {"filled_shells": {"Ag 4d": {"electrons_per_atom": 10.0, "centre_eV": -1.24, "lower_mark_eV": -2.5, "upper_mark_eV": -0.7}, "Co 3d": {"electrons_per_atom": 7.1, "centre_eV": -2.16, "lower_mark_eV": -5.6, "upper_mark_eV": -0.1}, "Sc 3d": {"electrons_per_atom": 1.0, "centre_eV": -5.12, "lower_mark_eV": -5.9, "upper_mark_eV": -2.9}, "F 2p": {"electrons_per_atom": 5.7, "centre_eV": -4.41, "lower_mark_eV": -5.6, "upper_mark_eV": -2.6}}, "shares_within_0.3_eV_of_the_valence_band_top_percent": {"Co 3d": 80, "F 2p": 14, "Ag 4d": 6, "the rest": 1}, "shares_within_0.3_eV_of_the_conduction_band_bottom_percent": {"F 2p": 4, "Sc 3d": 2, "the rest": 93}, "shares_of_the_highest_filled_state_percent": {"Co 3d": 77, "F 2p": 17, "Ag 4d": 4, "the rest": 1}, "shares_of_the_lowest_empty_state_percent": {"F 2p": 2, "Sc 3d": 2, "the rest": 95}}, "structure": {"cell": {"a": 7.486, "b": 10.544, "c": 7.804}, "sites": [["Ag", "4a", 0, 0, 0], ["Ag", "4c", 0.25, 0.25, 0.25], ["Co", "4d", 0.25, 0.25, 0.75], ["Sc", "4b", 0, 0, 0.5], ["F", "4e", 0, 0.25, 0.8369], ["F", "8h", 0, 0.0941, 0.271], ["F", "16j", 0.1982, 0.1186, 0.5646]], "relaxed_in": "r²SCAN+U (U = 2.3 eV on Co)", "starting_structure": "a calculated one from the Materials Cloud three-dimensional crystals database, as copied in the data set Massive Atomic Diversity"}, "ground_state": {"method": "r²SCAN+U", "program": "our DFT code", "energy_above_hull_meV_per_atom": 19, "magnetic_order": "antiferromagnetic"}, "notes_on_the_results": {"notes": ["The rest of the states lies in shells that aren't named, such as most elements' outer s, or in no orbital, as between the atoms. At the conduction-band bottom it is so large that the named shells are a poor description. Most metals' empty p shells aren't projected on, so their neighbours' counts and shares take in part of that weight.", "The remaining notes are on the crystal's structure and ground state.", "The electrons with a U may settle in several states, and this is the lowest that a search found in this cell."]}, "run_times": {"this_property": ["Our DFT code, r²SCAN+U single point with density of states (22 atoms, 4×4×4 k-mesh, 9×9×9 k-mesh for the density of states, spin-polarised): 1.9 min on 16 vCPUs (AMD EPYC)."]}}